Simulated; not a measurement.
{"formula": "Hf6IrTe2", "space_group": "P-62m", "property": "plasma frequency and Fermi velocity", "method": {"name": "r²SCAN", "program": "The DFT code and BoltzTraP2 26.3.1", "known_error": "In our tests on 28 metals, its plasma frequencies missed the measured ones by 13% in the median and were mostly too high, most of all in the magnets Fe and FeSn, at 1.7 and 2.6 times the measured."}, "notes": ["BoltzTraP2 interpolated the bands from 120 irreducible k-points. The sums over the Fermi surface are at 300 K, without spin–orbit coupling. The plasma frequency is Drude's, unscreened. All electrons are taken to have one mean free path λ, which isn't calculated. Correlations that make electrons heavier are left out."], "structure": {"cell": {"a": 7.756, "c": 3.626}, "sites": [["Hf", "3f", 0.4033, 0, 0], ["Hf", "3g", 0.7514, 0, 0.5], ["Ir", "1a", 0, 0, 0], ["Te", "2d", "1/3", "2/3", 0.5]], "relaxed_in": "r²SCAN", "starting_structure": "a calculated one from the Alexandria database"}, "values": {"plasma_frequency_eV": 3.5, "rms_fermi_velocity_1e5_m_per_s": 4.43, "resistivity_times_mean_free_path_1e-16_ohm_m2": 18.0, "lowest_plasma_frequency_eV": 1.75, "highest_plasma_frequency_eV": 5.55, "resistivity_times_mean_free_path_along_best_axis_1e-16_ohm_m2": 7.26, "resistivity_times_mean_free_path_along_worst_axis_1e-16_ohm_m2": 69.3}, "ground_state": {"method": "r²SCAN", "program": "dft", "energy_above_hull_meV_per_atom": 41, "magnetic_order": "none"}, "notes_on_the_results": {"notes": ["The plasma frequency is 1.75 eV in the ab plane and 5.55 along c, with a root mean square of 3.50. On their own k-mesh, these sums have 0.50 states per eV and atom at the Fermi level.", "The resistivity times λ is 69.3 × 10⁻¹⁶ Ω m² in the ab plane and 7.26 along c, with a harmonic mean of 18.0."]}, "run_times": {"this_property": ["r²SCAN single point with band energies (9 atoms, 275 k-points, bands at 49 k-points): 26 s on 4 vCPUs (Intel Xeon).", "r²SCAN single point with band energies, 2 runs (9 atoms, 275 k-points): 22 s (bands at 120 k-points) and 41 s (bands at 320 k-points) on 16 vCPUs (Intel Xeon).", "BoltzTraP2, band interpolation and Boltzmann transport, 2 runs (9 atoms, 9 bands): 3 s (120 irreducible k-points) and 4 s (49 irreducible k-points) on 4 vCPUs (AMD EPYC).", "Together these used 19 vCPU-minutes."]}}